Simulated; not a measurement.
{"formula": "DyRuSi", "space_group": "Pnma", "property": "optical response and colour of a metal", "method": {"name": "r²SCAN", "program": "our DFT code", "known_error": "In our tests on 21 metals, its reflectance near 633 nm missed the measured one by 4 percentage points in the median, but by 19 to 28 in copper, TiN and AuAl₂, and in an earlier test by 38 in VN."}, "notes": ["The spectrum is that of independent particles, without local fields or spin–orbit coupling. The free electrons' damping isn't calculated, but taken as 0.1 eV. The transitions between bands are smeared by 0.1 eV, and their lifetimes, which would smooth peaks and dips, are left out.", "A reflectance is a flat surface's at normal incidence, and the colour is that of its mirror reflection in daylight. They and ε are means over polarisations. The film is free-standing and has that mean ε, and the sunlight is AM1.5G. The sphere is far smaller than the wavelength, and a value for a range is a mean over photon energy.", "The 4f electrons of Dy are held in the core, so every transition from or to them is missing.", "The lowest plasmon is taken as the first energy at which ε₁ rises through zero with an ε₂ under 2, or under 5 if that zero is sharp. The strongest peak of energy loss can lie far higher. Over 8 eV ε₁ often grazes zero, so the plasmon can be many eV wide, and another zero could have counted. Its energy hasn't been tested against measurement.", "The remaining notes are on the crystal's structure and ground state.", "A real form can lie above another if it is made at high pressure or temperature. DFT can also misrank two forms, as r²SCAN puts rutile above anatase, and hcp Co above bcc.", "Dy is calculated as trivalent, with its 4f electrons held in the core, so their moment and levels are left out. Its PAW file is pslibrary's, regenerated with an added f projector that was set by agreement with VASP."], "caution": "The crystal's structure or ground state is in some doubt; see the notes after the results.", "structure": {"cell": {"a": 6.982, "b": 4.337, "c": 7.013}, "sites": [["Dy", "4c", 0.0165, 0.25, 0.1865], ["Ru", "4c", 0.3481, 0.25, 0.9326], ["Si", "4c", 0.1941, 0.25, 0.6064]], "relaxed_in": "r²SCAN", "starting_structure": "a calculated one from the Materials Project"}, "values": {"unscreened_plasma_energy_of_free_electrons_eV": 2.9, "least_unscreened_plasma_energy_over_polarisations_eV": 2.04, "polarisation_of_plasmon_and_onset": "along b", "lowest_plasmon_eV": 17.54, "interband_onset_eV": null, "reflectance_percent": {"450 nm": 45, "550 nm": 45, "633 nm": 50, "650 nm": 50}, "permittivity_at_633_nm": {"ε1": 4.4, "ε2": 19}, "interband_ε2": {"0.5 eV": 40, "0.75 eV": 31, "1 eV": 25, "1.25 eV": 22, "1.5 eV": 19, "2 eV": 18, "3 eV": 15, "5 eV": 9.1}, "colour_CIELAB": {"L*": 74, "a*": 3, "b*": 1, "C*": 4}, "sunlight_absorbed_by_an_opaque_piece_percent": 49, "daylight_through_a_10_nm_film_percent": 27, "width_of_hyperbolic_range_eV": 0.0, "absorption_of_a_small_sphere_in_water_um2_per_um3": {"400 to 700 nm": 13, "700 to 1350 nm": 5.5}, "mean_interband_ε2_from_800_to_2500_nm": 27}, "ground_state": {"method": "r²SCAN", "program": "our DFT code", "energy_above_hull_meV_per_atom": 7, "magnetic_order_without_4f_moments": "none"}, "notes_on_the_results": {"notes": ["The free electrons' plasma energy is 2.90 eV (2.0 along a, 3.5 along b and 3.0 along c). The plasmon is given for light polarised along b, where the crystal conducts best. That polarisation's ε₁ first rises through zero at 1.03 eV, but with an ε₂ of 18 that is too damped to count as a plasmon. The lowest zero that is sharp, or has little loss, is the plasmon at 17.54 eV.", "For light polarised along b, the ε₂ of the transitions between bands is already over 1 at 0.3 eV, the lowest energy that is looked at, so no onset is given. A clear window, in which it stays under 1 just above the plasmon, is looked for only where the plasmon lies under 5 eV.", "At 633 nm, depending on the polarisation, it reflects 50% along a, 47% along b and 52% along c, a contrast of 5 points.", "The absorption of a small sphere of it in water has no strong, clear peak between 0.5 and 5 eV, but rises to 46 μm² per μm³ by 5 eV. The sphere's plasmon needs ε₁ near −3.5 and a small ε₂.", "From 5.15 eV to 6.27 eV, ε₁ is negative for one polarisation and positive for another, and that is the widest of several such stretches. But to count as hyperbolic it has to be larger in size than ε₂ in both, and no such range is 0.05 eV wide. Within that stretch it comes nearest at 5.66 eV, where ε is −1.4 + 8.1i along a, 1.5 + 8.6i along b and −0.89 + 8.4i along c.", "The remaining notes are on the crystal's structure and ground state.", "The crystal lies 7 meV per atom above another structure of this formula, one built by analogy with a form of GdRuSi, in space group P4/nmm."]}, "run_times": {"this_property": ["Our DFT code, r²SCAN single point with independent-particle optics (12 atoms, 300 k-points, 103 empty bands): 29 min on 4 vCPUs (AMD EPYC)."]}}